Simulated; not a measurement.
{"formula": "Mg2InSbN4", "space_group": "Pmn2_1", "property": "point defect", "of": {"defect": "In on Mg's site"}, "method": {"name": "HSE06 supercell at one k-point, with the atoms held where r²SCAN left them after a search in PBEsol, and corrected for its size", "program": "VASP 6.6.1, with our DFT code for the band gap and the permittivities, and pydefect 0.10.1 for the correction", "known_error": "This sort of defect wasn't checked systematically, but donors' levels deeper than 0.1 eV were 0.3 eV from measured ones on average, and anion vacancies' 0.5 eV."}, "notes": ["Charges from +1 to −1 were calculated, in a supercell of 64 atoms whose images lie 10.6 Å apart. There, at one mean-value k-point, away from Γ, VASP relaxed ten defect structures with PBEsol, and then, with r²SCAN, the best at each charge that the defect held. A relaxation stops, often at its first step in the second functional, once it is predicted to gain under 4 meV more in the first or 8 meV in the second, and that gain is counted. One that runs out of steps may have up to 50 meV left. The size correction (after Kumagai and Oba) uses a static permittivity of 8.4 to 10.4 by axis.", "Only the nearest neighbours are listed, so longer bonds may be left out.", "A shallow level's depth isn't the hybrid's own, since the model takes its mass and permittivity from the study in r²SCAN.", "The remaining notes are on the crystal's structure and ground state.", "The gap in r²SCAN is typically 20 to 30% too narrow, by our tests."], "caution": "Some of these results are doubtful; see the notes after them.", "structure": {"cell": {"a": 6.831, "b": 5.943, "c": 5.486}, "sites": [["Mg", "4b", 0.2492, 0.167, 0], ["In", "2a", 0, 0.3351, 0.4989], ["Sb", "2a", 0, 0.6701, 0.9952], ["N", "2a", 0, 0.349, 0.1022], ["N", "2a", 0, 0.6779, 0.632], ["N", "4b", 0.2355, 0.8337, 0.1177]], "relaxed_in": "r²SCAN", "starting_structure": "a calculated one from the Alexandria database"}, "values": {"host_band_gap_eV": 2.24, "stable_charges": [1, 0], "transition_levels": [{"charges": "+1/0", "above_valence_band_eV": 2.21, "below_conduction_band_eV": 0.03, "kind": "shallow donor"}]}, "ground_state": {"method": "r²SCAN", "program": "our DFT code", "energy_above_hull_meV_per_atom": 7, "magnetic_order": "none"}, "notes_on_the_results": {"notes": ["VASP then ran HSE06 on two of the defect's structures and on the perfect cell, with the atoms held. Those are the states that were stable in r²SCAN or might become so, and the hybrid hasn't tested any other charge. The valence-band top is the perfect cell's highest level, moved by r²SCAN's step from its k-point to the true top, and the gap of 2.2 eV is HSE06's by our DFT code. These values leave out spin–orbit coupling, which hardly changes the ground state's gap.", "As the Fermi level rises through the gap, the defect's charge goes from +1 to 0. (+1/0) is shallow: no deeper state of its electron was found, and a hydrogen-like model with a calculated band mass of 0.18 free-electron masses binds it by roughly 0.028 eV. No negative state was found to be stable in the gap.", "Counting from the valence-band top, the study from r²SCAN's energies, in the same gap, has (+1/0) shallow, about 0.028 eV from the conduction-band bottom by a hydrogen-like model.", "At a charge of +1, it has 4 N at 2.13 to 2.16 Å, where Mg had 4 N at 2.09 Å.", "In HSE06 some of the charge is in a band at a charge of 0, so that state is left out.", "At a charge of −1 the extra electrons spread widely from each of the search's usual starting structures that settled in PBEsol, whose conduction band lies too low. So four distorted starting structures were relaxed again at a k-point where that band lies 0.92 eV higher. None gave a settled structure with those electrons localised in the gap. A DX centre isn't ruled out.", "These further numbers aren't settled. A state at a charge of 0 isn't counted, since some of the charge is in a band. If it is counted, then by HSE06's own states, at +1 and 0, (+1/0) lies 0.57 eV inside the conduction band. The energy of so spread an electron depends on the cell. At its one k-point, the perfect crystal's lowest empty level lies 0.96 eV above the conduction-band bottom, and the electron gains up to 0.15 eV by exchange with itself."]}, "run_times": {"this_property": ["Our DFT code, r²SCAN single point (16 atoms, 48 k-points): 11 s on 4 vCPUs (AMD EPYC).", "Our DFT code, HSE06 single point (16 atoms, 54 k-points): 61 s on 16 vCPUs (AMD EPYC).", "Our DFT code, r²SCAN single point with band energies (16 atoms, 108 k-points, bands at 4 k-points): 18 s on 4 vCPUs (AMD EPYC).", "Our DFT code, r²SCAN DFPT Γ-point phonons, permittivity and Born charges with their ground state (16 atoms, 72 k-points, 336-point k-mesh for the density and further k-points of its own for the field's response): 2.9 min on 16 vCPUs (AMD EPYC).", "pydefect, finite-size charge corrections, 10 runs: 2 to 3 s each on 4 vCPUs, summing to 24 s.", "Its runs, timed or not, include those on the perfect crystal, and the semilocal search for the defect's structures."]}}